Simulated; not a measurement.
{"formula": "LaCr4Am3O12", "space_group": "Pm", "property": "orbital make-up of the electronic states", "method": {"name": "r²SCAN+U (U = 1 eV on Cr), with Löwdin's projections of the states", "program": "our DFT code", "known_error": "In our tests on eleven compounds of Cr to Ni, VASP's U, which acts on other orbitals than our DFT code's, gave the d states 1 to 9 points more of the valence edge, in one made the lowest empty state another band's, and moved the d states' centre up by up to 0.4 eV and the anion's p down by up to 0.6 in the five where those were compared, while another choice of orbitals often changes a share by 10 to 60% of itself."}, "notes": ["Our DFT code projects the states on free atoms' orbitals, made orthogonal by Löwdin's method, and our own script averages over energy, so counts and shares are approximate.", "A shell's centre is the mean energy of the middle 80% of its filled states, over all its element's atoms, and its marks are the means around their 10% and 90% points. Its count includes its share of the bonds, so a formally empty shell has one too.", "What a shell has below the lowest energy that is counted, as in the 2s bands of N, O and F, is left out, so its count can be short.", "Energies are from the valence-band top, and states are counted down to −12 eV. A shell may have gaps between its marks, so its centre is a mean and needn't be a level. Weight in a distant band can pull a mark far out, and the centre too.", "The U lowers the filled states of the shell that it acts on and raises the empty ones, so these figures depend on its size.", "In reality the 5f states of Am are much changed by spin–orbit coupling and by correlation, which are left out, so their figures are only a rough guide.", "The shares of the highest filled and the lowest empty state are means over any states that are degenerate with them. Those within 0.3 eV can differ, since a flatter band nearby can outweigh that state.", "The rest of the states lies in shells that aren't named, such as most elements' outer s, or in no orbital, as between the atoms. Most metals' empty p shells aren't projected on, so their neighbours' counts and shares take in part of that weight.", "The d shells of La and Am are wide enough to take in part of the neighbours' states, so their weight in the filled states can be too high.", "The f shell of La is empty in the free atom, so its count is mixed in from other states, and its weight in the filled states depends much on the projection.", "The remaining notes are on the crystal's structure and ground state.", "Nearly all the compounds of Am from which the hull is built are copies of like elements' compounds, so a missing competing phase is likelier than usual.", "A partly filled 5f shell has several states in r²SCAN, and a calculation can end in one that is up to 0.1 eV per atom above the lowest, with another gap and another ranking of the magnetic orders. In our tests against measurement, r²SCAN bound trivalent americium too weakly, by about 0.8 eV for each Am atom, and tetravalent by 0.4. So it can make americium divalent where it really isn't.", "The ground state's moments on americium are the spins alone, without the orbital moments that spin–orbit coupling brings. In trivalent americium, the usual kind, the orbital moment cancels the spin, so americium may really have no moment.", "r²SCAN puts the filled 5f levels of americium too high and the empty ones too low, so the real gap may be much wider than r²SCAN's, as it was by 1.5 to 2 eV in our tests of three dioxides.", "r²SCAN+U can choose the wrong magnetic order, or give one to a crystal that really has none."], "caution": "The crystal's structure or ground state is in some doubt; see the notes after the results.", "structure": {"cell": {"a": 5.433, "b": 7.762, "c": 5.468, "beta": 90.22}, "sites": [["La", "1a", 0.0063, 0, 0.0128], ["Cr", "2c", 0.0106, 0.2515, 0.5459], ["Cr", "2c", 0.5108, 0.2516, 0.0449], ["Am", "1a", 0.5128, 0, 0.5095], ["Am", "1b", 0.0123, 0.5, 0.0813], ["Am", "1b", 0.5085, 0.5, 0.5796], ["O", "1a", 0.081, 0, 0.5566], ["O", "1a", 0.4514, 0, 0.0603], ["O", "1b", 0.5811, 0.5, 0.0274], ["O", "1b", 0.941, 0.5, 0.5306], ["O", "2c", 0.2102, 0.2872, 0.8458], ["O", "2c", 0.3117, 0.2833, 0.3462], ["O", "2c", 0.7081, 0.2166, 0.7427], ["O", "2c", 0.8095, 0.2216, 0.2473]], "relaxed_in": "r²SCAN+U (U = 1 eV on Cr)", "starting_structure": "a guess, made by putting other elements into another crystal's structure, with its cell estimated from like compounds, by learned potentials and a fit to DFT's volumes"}, "values": {"filled_shells": {"La 5d": {"electrons_per_atom": 1.2, "centre_eV": -4.66, "lower_mark_eV": -6.3, "upper_mark_eV": -2.3}, "La 4f": {"electrons_per_atom": 0.2, "centre_eV": -3.51, "lower_mark_eV": -5.6, "upper_mark_eV": -1.4}, "Cr 3d": {"electrons_per_atom": 4.1, "centre_eV": -3.28, "lower_mark_eV": -5.9, "upper_mark_eV": -1.2}, "Am 6d": {"electrons_per_atom": 1.1, "centre_eV": -4.76, "lower_mark_eV": -6.4, "upper_mark_eV": -2.1}, "Am 5f": {"electrons_per_atom": 6.2, "centre_eV": -0.85, "lower_mark_eV": -2.5, "upper_mark_eV": -0.3}, "O 2p": {"electrons_per_atom": 4.9, "centre_eV": -4.27, "lower_mark_eV": -6.1, "upper_mark_eV": -2.2}}, "shares_within_0.3_eV_of_the_valence_band_top_percent": {"Am 5f": 80, "O 2p": 13, "Cr 3d": 4, "Am 6d": 1, "the rest": 2}, "shares_within_0.3_eV_of_the_conduction_band_bottom_percent": {"Am 5f": 84, "O 2p": 10, "Cr 3d": 1, "Am 6d": 1, "the rest": 2}, "shares_of_the_highest_filled_state_percent": {"Am 5f": 78, "O 2p": 19, "Am 6d": 1, "Cr 3d": 1, "the rest": 1}, "shares_of_the_lowest_empty_state_percent": {"Am 5f": 91, "O 2p": 6, "the rest": 2}, "other_spins_edge_below_the_valence_band_top_eV": 0.98, "other_spins_edge_above_the_conduction_band_bottom_eV": 1.6, "top_and_bottom_have_opposite_spins": false}, "ground_state": {"method": "r²SCAN+U", "program": "our DFT code", "energy_above_hull_meV_per_atom": 3, "magnetic_order": "ferrimagnetic"}, "notes_on_the_results": {"notes": ["The remaining notes are on the crystal's structure and ground state.", "The electrons with a U may settle in several states, and this is the lowest that a search found in this cell."]}, "run_times": {"this_property": ["Our DFT code, r²SCAN+U single point with density of states (20 atoms, 144 k-points, 700-point k-mesh for the density of states, spin-polarised): 9.3 min on 16 vCPUs (Intel Xeon)."]}}